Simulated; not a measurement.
{"formula": "BN", "crystal": "cubic BN", "space_group": "F-43m", "property": "how much a point defect lowers the lattice thermal conductivity", "of": {"defect": "Zn between the atoms", "charge": 2, "unpaired_electrons": 0, "masses_amu": {"Zn": 65.4}, "1e20_per_cm3_as_percent_of_the_atoms": 0.059}, "series": ["Defects between the atoms in cubic BN, at a charge of +2, as scatterers of heat", "Zn between the atoms in cubic BN, at each charge, as a scatterer of heat", "Zn between the atoms in different crystals, at a charge of +2, as a scatterer of heat"], "method": {"programs": "VASP 6.6.1 for the forces, phono3py 4.13 for three-phonon scattering and the Boltzmann equation, FourPhonon 1.3 for four-phonon scattering, and our own scripts for the sum over the three lowest branches, isotope scattering (by Tamura's formula), relaxations, force constants and T-matrix", "steps": ["The defect's spin and starting structure were taken from a separate search of ours in VASP, among several structures. By that search's energies in r²SCAN, set against HSE06's band edges, this is its stable charge for Fermi levels from 0 to 2.71 eV above the valence-band top, in a gap of 5.79 eV.", "It was relaxed in r²SCAN in supercells of 64 and 216 sites, and from r²SCAN's structure in HSE06 and in PBEsol in 64, each at that method's own lattice constants, in a uniform background charge. Since one k-point can distort a defect in the small supercell, r²SCAN relaxed it there with 4 symmetric ones, and the force that one alone then leaves was taken out of the other two methods' relaxations. Its distances and stretching constants are given for the large supercell in r²SCAN, and for the small one in the other two.", "In each of those, force constants were calculated for the guest and its first neighbours, and for any far-moved or spin-bearing atoms and their neighbours, by moves of ±0.02 Å, with symmetry used for equivalent atoms. In r²SCAN's small supercell that was done for the nearest 22 atoms, out to about the second neighbours, and every method takes the outer ones' part from there. HSE06 and PBEsol take the change from the small supercell to the large one from r²SCAN. Further out, to about 7 Å, the change in the force constants comes from the defect's strain and the pure crystal's third-order constants.", "Each phonon's rate of scattering is the T-matrix's, which holds to all orders for one defect in an endless crystal (after Mingo and others, 2010). It's averaged over the defect's orientations, multiplied by the concentration, and added to the phonon's other rates. A rate that is given for a frequency is a weighted mean over the phonons within about 12% of it, each scaled to it as the fourth power (or within about 20% and as the square, for the pure crystal's). So near a sharp resonance it can be far from the rate at that very frequency. Mass and bonds interfere, so their separate parts don't add up to the whole. A resonance here is a frequency at which one scattering channel's phase shift rises through an odd multiple of π/2, where that channel scatters as strongly as it can. It may be sharp or very broad, and is counted only if the shift goes on by at least 0.1π before it falls back. The shifts are found with the crystal's spectrum smoothed over about 0.2% of its highest frequency, so a resonance that needs a sharper feature of that spectrum, such as a flat band's edge, isn't counted. In 200 tests on coarser grids of frequencies and wavevectors, 96% gave the same result within 3%. In the others the lowest resonance moved by up to 60%, or was found on only one grid.", "The pure crystal was relaxed in each method, at 0 K and with no thermal expansion. HSE06's was relaxed in r²SCAN with the hybrid's change in the forces and stress added, as found in a supercell of 64 atoms.", "Its harmonic force constants come from moving each atom by ±0.02 Å, in r²SCAN in a supercell of 216 atoms. HSE06's and PBEsol's are those, plus the method's own difference from r²SCAN in 64 atoms. Each supercell has one k-point, away from Γ, and a cutoff of 420 eV. The dipoles' long-range part has VASP's Born charges in PBEsol, and the electronic permittivity in r²SCAN from our DFT code. It's multiplied by 0.97 in HSE06 and 0.83 in PBEsol, as fitted to their distant force constants.", "Its third- and fourth-order constants were fitted to the forces in small, randomly shaken supercells, in r²SCAN and in PBEsol. HSE06 has no fit of its own. It takes r²SCAN's, with the third order multiplied by 1.06, the ratio of the two methods' cubic forces in one shaken supercell.", "The conductivity is the lattice's alone, with three-phonon, four-phonon and natural isotope scattering, and is a mean over directions unless one is named. Relaxation times were summed over a mesh of 29,791 wavevectors, except in the three lowest branches, which our own script summed over 6,000 distinct ones that crowd towards Γ. There the three- and four-phonon rates are interpolated, with the three-phonon ones near Γ calculated on meshes two and four times as fine. For longer waves than were calculated, both are taken to fall as the square of the frequency. What the full solution of the Boltzmann equation adds to the relaxation times' result was taken from a mesh of 9,261 wavevectors, and the tunnelling between branches was added."], "known_error": "This method missed our pass mark against measurements at 300 K. For 11 impurities that give few free carriers, r²SCAN's added thermal resistivity is typically off by a factor of 1.6, either way, where the mark was 1.5. The worst three are off by 2.5 to 3, and the conductivity itself typically by 22%. Of 21 pairs of their samples that differ clearly, 15 are in the right order. A twelfth impurity gave no result. No interstitial is in that check. It's much worse for dopants that give free carriers. For five in Si, 3C-SiC and GaN, the measured added resistivity is typically four times r²SCAN's, and can be far more, probably because the carriers' own scattering is left out. So these values aren't those of a crystal with that many free carriers. The change in the force constants is cut off beyond the nearest atoms, in every method alike. Against r²SCAN's own forces for a frozen sound wave, on ten dopants, that put the bonds' part of the scattering off by about 10% in the middle of the acoustic band, and by a typical factor of 1.5 (2.7 at worst) at the lowest frequencies tested, either way. Against published calculations of 12 defects, r²SCAN's added resistivity is within 40% for nine. For three shallow dopants it's about two to four times smaller than theirs, which we haven't explained."}, "results": {"r²SCAN": {"mean_conductivity_at_300_K_without_free_carriers_W_per_m_K": {"pure": 788, "1e17 per cm³": 783, "1e18 per cm³": 749, "1e19 per cm³": 573, "1e20 per cm³": 235, "1e21 per cm³": 69.5}, "defects_per_cm3_that_lower_it_by": {"a tenth": 2.3e+18, "half": 3.3e+19}, "with_1e20_defects_per_cm3": {"fall_at_300_K_percent": 70, "added_thermal_resistivity_at_300_K_m_K_per_kW": 3.0, "conductivity_at_300_K_with_part_of_the_scattering_W_per_m_K": {"the change of the bonds alone, as if the guest had no mass": 353}, "other_conductivities_W_per_m_K": {"at 200 K": {"pure": 1530, "with_defects": 354}, "at 400 K": {"pure": 588, "with_defects": 210}, "at 600 K": {"pure": 414, "with_defects": 186}, "with boundaries that limit free paths to 20 nm, at 300 K": {"pure": 67.5, "with_defects": 48.2}, "with boundaries that limit free paths to 100 nm, at 300 K": {"pure": 216, "with_defects": 100}, "with boundaries that limit free paths to 1000 nm, at 300 K": {"pure": 535, "with_defects": 155}}, "below_which_half_of_the_heat_is_carried_by_relaxation_times_at_300_K": {"frequency_THz": {"pure": 11}, "free_path_nm": {"pure": 270}}, "mean_scattering_rates_of_phonons_at_300_K_per_ns": {"3 THz": {"by_the_defects": 1.5, "by_their_bonds_alone": 0.28, "in_the_pure_crystal": 5.4}, "4 THz": {"by_the_defects": 12, "by_their_bonds_alone": 0.91, "in_the_pure_crystal": 9.0}, "6 THz": {"by_the_defects": 160, "by_their_bonds_alone": 4.9, "in_the_pure_crystal": 19}, "8 THz": {"by_the_defects": 230, "by_their_bonds_alone": 18, "in_the_pure_crystal": 27}, "12 THz": {"by_the_defects": 120, "by_their_bonds_alone": 150, "in_the_pure_crystal": 39}, "16 THz": {"by_the_defects": 210, "by_their_bonds_alone": 220, "in_the_pure_crystal": 69}}}, "lowest_resonance": {"frequency_THz": 4.9}, "the_guest's_neighbours": [{"to": "2 N", "distance_Å": 1.75, "stretching_constant_eV_per_Å2": 27.4}, {"to": "2 N", "distance_Å": 1.93, "stretching_constant_eV_per_Å2": 10.6}, {"to": "1 B", "distance_Å": 2.02, "stretching_constant_eV_per_Å2": 9.6}], "principal_stiffnesses_against_moving_that_atom_alone_eV_per_Å2": {"Zn": [12.2, 32.5, 47.2]}}, "HSE06": {"mean_conductivity_at_300_K_without_free_carriers_W_per_m_K": {"pure": 879, "1e17 per cm³": 873, "1e18 per cm³": 831, "1e19 per cm³": 631, "1e20 per cm³": 260, "1e21 per cm³": 77.7}, "defects_per_cm3_that_lower_it_by": {"a tenth": 2.1e+18, "half": 3.2e+19}, "with_1e20_defects_per_cm3": {"fall_at_300_K_percent": 70, "added_thermal_resistivity_at_300_K_m_K_per_kW": 2.7, "conductivity_at_300_K_with_part_of_the_scattering_W_per_m_K": {"the change of the bonds alone, as if the guest had no mass": 393}, "other_conductivities_W_per_m_K": {"at 200 K": {"pure": 1720, "with_defects": 392}, "at 400 K": {"pure": 651, "with_defects": 231}, "at 600 K": {"pure": 460, "with_defects": 205}, "with boundaries that limit free paths to 20 nm, at 300 K": {"pure": 69.4, "with_defects": 50.2}, "with boundaries that limit free paths to 100 nm, at 300 K": {"pure": 226, "with_defects": 107}, "with boundaries that limit free paths to 1000 nm, at 300 K": {"pure": 579, "with_defects": 167}}, "below_which_half_of_the_heat_is_carried_by_relaxation_times_at_300_K": {"frequency_THz": {"pure": 11}, "free_path_nm": {"pure": 310}}, "mean_scattering_rates_of_phonons_at_300_K_per_ns": {"3 THz": {"by_the_defects": 1.5, "by_their_bonds_alone": 0.26, "in_the_pure_crystal": 4.7}, "4 THz": {"by_the_defects": 13, "by_their_bonds_alone": 0.83, "in_the_pure_crystal": 8.4}, "6 THz": {"by_the_defects": 140, "by_their_bonds_alone": 4.5, "in_the_pure_crystal": 16}, "8 THz": {"by_the_defects": 240, "by_their_bonds_alone": 17, "in_the_pure_crystal": 23}, "12 THz": {"by_the_defects": 100, "by_their_bonds_alone": 140, "in_the_pure_crystal": 35}, "16 THz": {"by_the_defects": 190, "by_their_bonds_alone": 200, "in_the_pure_crystal": 65}}}, "lowest_resonance": {"frequency_THz": 4.9}, "the_guest's_neighbours": [{"to": "2 N", "distance_Å": 1.74, "stretching_constant_eV_per_Å2": 28.5}, {"to": "2 N"}, {"to": "1 B", "distance_Å": 2.01, "stretching_constant_eV_per_Å2": 10.4}], "principal_stiffnesses_against_moving_that_atom_alone_eV_per_Å2": {"Zn": [11.9, 32.7, 48.4]}}, "PBEsol": {"mean_conductivity_at_300_K_without_free_carriers_W_per_m_K": {"pure": 844, "1e17 per cm³": 839, "1e18 per cm³": 800, "1e19 per cm³": 612, "1e20 per cm³": 255, "1e21 per cm³": 76.2}, "defects_per_cm3_that_lower_it_by": {"a tenth": 2.3e+18, "half": 3.4e+19}, "with_1e20_defects_per_cm3": {"fall_at_300_K_percent": 70, "added_thermal_resistivity_at_300_K_m_K_per_kW": 2.7, "conductivity_at_300_K_with_part_of_the_scattering_W_per_m_K": {"the change of the bonds alone, as if the guest had no mass": 385}, "other_conductivities_W_per_m_K": {"at 200 K": {"pure": 1640, "with_defects": 383}, "at 400 K": {"pure": 626, "with_defects": 226}, "at 600 K": {"pure": 436, "with_defects": 198}, "with boundaries that limit free paths to 20 nm, at 300 K": {"pure": 69.5, "with_defects": 50.5}, "with boundaries that limit free paths to 100 nm, at 300 K": {"pure": 225, "with_defects": 107}, "with boundaries that limit free paths to 1000 nm, at 300 K": {"pure": 566, "with_defects": 168}}, "below_which_half_of_the_heat_is_carried_by_relaxation_times_at_300_K": {"frequency_THz": {"pure": 11}, "free_path_nm": {"pure": 290}}, "mean_scattering_rates_of_phonons_at_300_K_per_ns": {"3 THz": {"by_the_defects": 1.6, "by_their_bonds_alone": 0.25, "in_the_pure_crystal": 5.2}, "4 THz": {"by_the_defects": 15, "by_their_bonds_alone": 0.81, "in_the_pure_crystal": 9.2}, "6 THz": {"by_the_defects": 180, "by_their_bonds_alone": 4.5, "in_the_pure_crystal": 17}, "8 THz": {"by_the_defects": 190, "by_their_bonds_alone": 17, "in_the_pure_crystal": 23}, "12 THz": {"by_the_defects": 110, "by_their_bonds_alone": 140, "in_the_pure_crystal": 37}, "16 THz": {"by_the_defects": 190, "by_their_bonds_alone": 190, "in_the_pure_crystal": 69}}}, "lowest_resonance": {"frequency_THz": 4.8}, "the_guest's_neighbours": [{"to": "2 N", "distance_Å": 1.74, "stretching_constant_eV_per_Å2": 27.2}, {"to": "2 N"}, {"to": "1 B", "distance_Å": 2.0, "stretching_constant_eV_per_Å2": 10.1}], "principal_stiffnesses_against_moving_that_atom_alone_eV_per_Å2": {"Zn": [11.4, 31.0, 46.1]}}}, "structure": {"host": {"cell_in_Å": {"r²SCAN": {"a": 3.613}, "HSE06": {"a": 3.597}, "PBEsol": {"a": 3.607}}, "sites_in_r²SCAN": [["B", "4a", 0.0, 0.0, 0.0], ["N", "4c", 0.25, 0.25, 0.25]], "starting_structure": "a measured one from the Crystallography Open Database"}, "the_guest's_place_in_r²SCAN_as_fractions_of_the_cell": [0.931, 0.0, 0.0], "nearby_atoms_in_r²SCAN_in_Å_from_the_guest_with_x_along_a_and_y_in_the_plane_of_a_and_b": [["Zn", 0.0, 0.0, 0.0], ["N", -0.82, -1.09, 1.09], ["N", -0.82, 1.09, -1.09], ["N", 1.35, 0.97, 0.97], ["N", 1.35, -0.97, -0.97], ["B", 2.02, 0.0, 0.0], ["B", -1.61, 1.86, -0.05], ["B", -1.61, -0.04, 1.86], ["B", -1.61, -1.86, 0.04], ["B", -1.61, 0.05, -1.86], ["B", 0.21, 1.85, 1.85], ["B", 0.21, -1.85, -1.85], ["B", 0.21, 1.85, -1.85], ["B", 0.21, -1.85, 1.85], ["N", -2.47, 0.9, 0.9], ["N", -2.47, -0.9, -0.9]]}, "notes": {"on all the methods": ["These values are for this defect alone, spread at random, with no clusters or precipitates. The higher concentrations may be far more than the crystal can dissolve.", "A charged defect comes with free carriers or with other defects that balance its charge, and their own scattering is left out, as is any heat that carriers conduct. For a shallow dopant, the free carriers can scatter more than the dopant does.", "The charge's pull on the ions is included only within the supercell. In 16 tests in r²SCAN, carrying it on to 11 Å by Coulomb's law typically raised the added resistivity by about 10% (from −4 to +21%), so it's probably a little low here, unless other charges screen that pull. The rates at the lowest frequencies typically rose by half, and at most nearly threefold, while some others fell. In 56 more tests it moved the lowest resonance by over 10% in about a tenth, and at most by a factor of two.", "Spin–orbit coupling is left out.", "In r²SCAN, the added resistivity at 1e20 per cm³ changes by 2.1% without the finest mesh of wavevectors, by relaxation times, and by 2.7% if the second neighbours' own force constants come from the strain alone.", "In the small supercell, one k-point leaves a force of up to 0.13 eV/Å in r²SCAN on the structure that was relaxed with several. So the defect feels its periodic images strongly there, and the other methods' differences from r²SCAN are less sure.", "The pure crystal's own force constants and scattering rates were calculated once beforehand, in 86 core-hours, which the runs below leave out.", "VASP prints its BRMIX warning once in a charged cell's first, rough run, since that starts from neutral atoms' density. That one is harmless."]}, "run_times": ["r²SCAN relaxation in VASP (65 atoms): 344 s on 32 vCPUs (AMD EPYC).", "r²SCAN relaxation in VASP, 3 runs (65 to 217 atoms): 120 to 1,764 s each on 16 vCPUs (AMD EPYC, Intel Xeon).", "r²SCAN force constants in VASP, 4 runs (65 to 217 atoms): 947 to 3,039 s each on 16 vCPUs (AMD EPYC, Intel Xeon).", "the change in the force constants, and the supercell's stability, 8 runs: 2 s each on 4 vCPUs (AMD EPYC, Intel Xeon).", "the T-matrix, and the Boltzmann equation in phono3py, 3 runs: 355 to 483 s each on 16 vCPUs (AMD EPYC).", "the scattering's phase shifts, for any resonances, 3 runs: 67 to 143 s each on 16 vCPUs (AMD EPYC, Intel Xeon).", "HSE06 relaxation in VASP (65 atoms): 190 s on 16 vCPUs (Intel Xeon).", "HSE06 force constants in VASP (65 atoms): 1,591 s on 16 vCPUs (AMD EPYC).", "PBEsol relaxation in VASP (65 atoms): 68 s on 16 vCPUs (Intel Xeon).", "PBEsol force constants in VASP (65 atoms): 225 s on 16 vCPUs (AMD EPYC)."]}